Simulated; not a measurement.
{"film": "amorphous Ga–Sn–Zn oxide (Ga:Sn:Zn = 1:2:4)", "defect": "an oxygen vacancy", "series": "Oxygen vacancies in amorphous Ga–Sn–Zn oxide (Ga:Sn:Zn = 1:2:4), from site to site", "method": "Plane-wave PAW DFT in our DFT code, at the one k-point (¼, ¼, ¼) and at the film's own fixed lattice. r²SCAN found the structures, with the middle of a smooth cutoff at 330 eV in the searches and then at 540 eV. HSE06, DD-PBE0 and HISS are single points at those structures, at 510 eV. DD-PBE0 has 1/ε∞ = 0.275 of exact exchange, by the film's calculated ε∞, and HISS is a double range-separated hybrid. An even number of electrons was relaxed without spin, and then tested for a lower magnetic state in r²SCAN, but in the hybrids only at saddles with a narrow gap. \"HSE06, relaxed\" is no single point, but has each structure converged again in HSE06. At each charge DFT relaxed starting structures about the site, and for a full shell that stayed there a learned potential proposed more. The lowest form at the site was taken, which needn't be the lowest in the cell. Where hops were searched, it then settled, step by step, into any lower minimum that it reaches with its electrons kept, either over less than 0.2 eV or, if that minimum is no hop away, by a way no higher than its lowest hop. Values are for the settled form unless they say otherwise. A vacancy lies at that O site of the perfect film which is left over when all O are matched to those by the least movement, so it can move while trapped electrons stay on some of the same metals. An ionised one often settles at another site, and its main level then includes that move. Annealing, which wasn't done, would let an ionised one find lower sites and the glass close up further about it, and so raise its levels. Where no other start held two electrons, some moved metals or an O by 1 to 3 Å to make room for them, and how fast such a form arises is unknown. A formation energy has the Fermi level at the conduction edge, counts O from ½O₂ and H from ½H₂ at rest, and has Kumagai and Oba's correction for a charge's images. A level (q/q′) is the Fermi level at which those charges tie. Levels are counted from the same method's conduction edge in the perfect cell, with its atoms at rest, so a negative one is in the gap and a positive one in the band. That edge is at Γ, from a 2×2×2 mesh. Electrons that spread over more than a quarter of the atoms are the band's, and give no value. Atoms' shares and charges, lengths and harmonic wavenumbers are r²SCAN's. A free energy adds the ideal gas and three modes for each atom that comes or goes, and no other change in the film's vibrations or edges. To see whether the glass itself had relaxed, each full shell's form was undone, with any missing O put back in the best of up to 25 holes. A form one hop away wasn't, and may include such a gain. It's the end of one of the lowest few hops, and others may end lower. A metal counts as bonded to O and to H within 2.35 and 2.2 Å for Ga, 2.6 and 2.35 Å for Sn and 2.5 and 2.25 Å for Zn. A bond to O is broken or made if it passes that by 0.15 Å on both sides. Coordinates are in Å from the O, the vacant site, the H or the middle of two H.", "film's_making": "The film is modelled by 6 cubic and periodic cells of 165 atoms, with no surface and no hydrogen of their own. They're fully oxidised (Ga at +3, Sn at +4, Zn at +2), so no cation dopes them, and they have no carriers. A learned potential cooled each from a melt, at 30 K/ps from 1,900 to 700 K, at no pressure. Its cations began mixed at random, and cells so small can't show whether they would separate. r²SCAN relaxed the cells to zero pressure, though a cube keeps a shear stress, mostly of 1 to 2 GPa, and aged them: it put a vacancy (neutral, and +2) or a proton at each O, or a hydride beside each metal atom, relaxed, undid that and relaxed again, and kept forms that were over 0.04 eV lower with no O–O or metal–metal bond. A wider search can still find lower ones. A sputtered or ALD film isn't made so, and its structure may differ.", "known_errors": "A random sample of defects was repeated, across some tens of amorphous oxides of In or Sn with various other cations. At the same structures, 34 r²SCAN levels differed in VASP by 0.03 eV, and 70 formation energies by 0.05 (root mean squares; 2 and 4% of the gap). From each method's conduction edge, 136 levels lay on average 0.53 eV higher in r²SCAN than in the RPA with G₀W₀'s edge, and 0.38 higher in HSE06 (20 and 14% of G₀W₀'s gap). DD-PBE0's and HISS's differed from the RPA's by 2 and 4% of it (root mean squares), though their gaps are 19 and 23% wider. None of those was a one-electron level, or that of a hydroxyl's own search. The following tests are of the same methods in amorphous In–Ga–Zn oxides, and not in this film. At 34 sites r²SCAN's search was repeated with twice the effort and another seed. Of their 60 forms, 49 kept their energy within 0.05 eV. Seven came out lower, by up to 0.4 eV (about 30% of r²SCAN's gap), and four higher, by up to 0.75. Forms in five compositions were relaxed again in cells eight times as large, in r²SCAN at the lower cutoff and with no new search. Some bare vacancies then gave their electrons to the band, and fell by 0.4 to 1.5 eV (30% of r²SCAN's gap or more), so the small cell can hold forms that a film wouldn't. They were all three neutral ones whose filled level lay within 0.3 eV of the conduction edge, three of 13 from there to 0.7, and seven of nine at +1 within 0.6, but none of 13 deeper forms. With electrons kept at the defect, 39 levels moved by 0.05 eV (root mean square; 4% of that gap), and 81 formation energies by 0.06, but 20 others, in which more than five atoms move over 0.5 Å, by 0.18 (15%). Where the ionised vacancy barely stays at its site, how far it settles depends on the search. ", "lab_check": "Nothing that this method gives for defects in this film has been checked against measurements. Against six measured amorphous oxides with Sn or Mg, HSE06's gaps were on average 31% too narrow, and HISS's and DD-PBE0's 12 and 15% off (root mean squares). What follows is of the same method in oxides of In, Ga and Zn alone. We found no measured thermodynamic level or formation energy of this defect in an amorphous film, so those and their trends with composition are unchecked. In crystalline ZnO, each method makes the vacancy deep, with no stable +1 charge, as is observed. Its filled level's depth there was 32% (1.0 eV) less than its absorption peak's energy in HSE06, which misses our bar of 0.8 eV, and 9 to 11% less in DD-PBE0 and HISS. With no bar set, 53 neutral vacancies' filled levels in amorphous InGaZnO₄ were compared with the mean optical depths of states in two sorts of transistor, which were put down to vacancies only by comparison with DFT. On average HSE06's were 17 and 31% too shallow, DD-PBE0's 36 and 13% too deep, and HISS's within 15%. HSE06's gap of amorphous InGaZnO₄ is 21% under measured ones, and DD-PBE0's and HISS's are 8 to 9% over.", "cell": {"atoms": "Ga10 Sn20 Zn40 O95", "side_Å": 12.61, "film's_density_g/cm³": 5.86}, "site": "cell 2, site 89 (Sn2Zn), an O that was chosen at random, apart from its cell's others", "that_O_in_the_perfect_film": {"its_metals_(and_how_many_O_each_has)": "Zn at 2.00 Å (4 O), Sn at 2.00 Å (6 O), Sn at 2.03 Å (6 O)", "Bader_charge_e": -1.3, "electron's_potential_energy_over_the_mean_at_O_eV": 0.26, "atoms_within_3.5_Å_xyz": "O 0.00 0.00 0.00; Zn 0.25 -1.61 -1.16; Sn 0.76 1.27 1.35; Sn -1.13 1.08 -1.31; O -0.92 2.43 0.29; O -1.21 -0.73 -2.30; O 0.09 0.08 2.85; O 0.85 1.19 -2.56; O 2.09 -1.51 -1.64; O 2.65 0.56 1.53; O -0.38 -3.15 -0.18; O -3.02 1.01 -0.51; O 1.68 2.88 0.43; Zn -0.15 -3.05 1.69"}, "cell's_gap_eV": {"r²SCAN": 1.33, "HSE06": 2.46, "DD-PBE0": 3.4, "HISS": 3.36, "HSE06, relaxed": 2.55}, "calculated_static_permittivity_in_the_correction": 13.1, "charges": [{"charge": "+2", "starting_structures": "27, of which 1 went to another place or bonding", "has_settled_at_another_O_site": {"its_metals_(and_how_many_O_each_has)": "Zn at 1.90 Å (4 O), Sn at 2.05 Å (6 O), Sn at 2.07 Å (6 O)", "Bader_charge_e": -1.3, "electron's_potential_energy_over_the_mean_at_O_eV": 0.31}, "from_the_chosen_site_Å": 3.36, "film's_change": {"furthest_move": "O by 2.62 Å", "move_over_0.5_Å": "3 O and 2 Zn", "bonds_broken": "1 Ga–O, 1 Sn–O and 3 Zn–O", "bonds_made": "1 Sn–O and 3 Zn–O"}, "atoms_within_3.5_Å_xyz": "O -1.37 -0.48 -0.50; Sn -1.54 1.43 0.02; Sn -1.06 -1.78 1.08; O -1.32 0.02 2.02; O -0.12 2.24 1.14; Zn 1.66 0.35 -1.86; O 0.85 -2.27 1.11; O 1.70 -1.45 -1.51; Zn 0.35 0.93 2.60; O -1.17 2.08 -1.81; O 1.74 2.23 -1.47; Sn 2.83 -1.93 0.07; Zn 1.41 3.18 0.20; O -0.73 -1.59 -3.03", "formation_energy_eV": {"r²SCAN": 2.68, "HSE06": 2.8, "DD-PBE0": 3.64, "HISS": 3.84, "HSE06, relaxed": 2.94}, "of_which_the_images'_correction_in_r²SCAN_eV": 0.38, "formation_energy_at_the_chosen_site,_before_it_settles_eV": {"r²SCAN": 3.37, "HSE06": 3.55, "DD-PBE0": 4.39, "HISS": 4.6, "HSE06, relaxed": 3.69}}, {"charge": "+1", "starting_structures": "2, of which 1 gave electrons to the conduction band", "trapped_electrons": {"of_the_highest_filled_level": "Sn with 5 O has 23% (and gains 0.44 e), Sn with 5 O has 7% (and gains 0.17 e)", "closest_of_those_metals": "Sn–Sn at 3.37 Å, against 3.26 in the perfect film"}, "film's_change": {"furthest_move": "Zn by 0.31 Å", "bonds_broken": "1 Ga–O"}, "trapped_electrons'_Kohn–Sham_level_eV": {"r²SCAN": -0.29, "HSE06": -0.75, "DD-PBE0": -1.57, "HISS": -1.24, "HSE06, relaxed": -1.03}, "formation_energy_eV": {"r²SCAN": 3.8, "HSE06": 3.88, "DD-PBE0": 4.35, "HISS": 4.7, "HSE06, relaxed": 3.94}, "of_which_the_images'_correction_in_r²SCAN_eV": 0.13}, {"charge": "0", "starting_structures": "26, of which 4 gave electrons to the conduction band", "trapped_electrons": {"of_the_highest_filled_level": "Sn with 4 O has 21% (and gains 0.87 e), Sn with 5 O has 9% (and gains 0.36 e)", "closest_of_those_metals": "Sn–Sn at 2.93 Å, against 3.26 in the perfect film"}, "film's_change": {"furthest_move": "O by 0.70 Å", "move_over_0.5_Å": "1 O", "bonds_broken": "1 Ga–O and 1 Sn–O"}, "atoms_within_3.5_Å_xyz": "Sn 0.72 1.17 1.21; Sn -0.98 1.22 -1.18; Zn 0.23 -1.83 -1.45; O -1.05 -0.58 -2.12; O 0.10 -0.01 2.80; O 0.94 1.29 -2.48; O 2.08 -1.47 -1.59; O 2.63 0.57 1.51; O -2.91 0.95 -0.43; O -0.41 -3.08 -0.14; O -1.29 2.92 -0.04; O 1.61 2.92 0.38", "trapped_electrons'_Kohn–Sham_level_eV": {"r²SCAN": -0.92, "HSE06": -1.63, "DD-PBE0": -2.5, "HISS": -2.29, "HSE06, relaxed": -1.69}, "formation_energy_eV": {"r²SCAN": 3.48, "HSE06": 3.2, "DD-PBE0": 3.24, "HISS": 3.5, "HSE06, relaxed": 3.21}}], "level_(+2/0)_from_the_conduction_edge_eV": {"r²SCAN": 0.4, "HSE06": 0.2, "DD-PBE0": -0.2, "HISS": -0.17, "HSE06, relaxed": 0.14}, "stable_charge_at_the_conduction_edge,_before_any_hop": {"r²SCAN": "+2", "HSE06": "+2", "DD-PBE0": "0", "HISS": "0", "HSE06, relaxed": "+2"}, "those_methods_agree_on_it": false, "levels_with_every_charge_at_the_chosen_site_eV": {"(+2/0)": {"r²SCAN": 0.06, "HSE06": -0.17, "DD-PBE0": -0.58, "HISS": -0.55, "HSE06, relaxed": -0.24}, "(+2/+1)": {"r²SCAN": 0.43, "HSE06": 0.33, "DD-PBE0": -0.04, "HISS": 0.1, "HSE06, relaxed": 0.25}, "(+1/0)": {"r²SCAN": -0.32, "HSE06": -0.68, "DD-PBE0": -1.11, "HISS": -1.2, "HSE06, relaxed": -0.73}}, "correlation_energy_U_there,_the_second_electron's_level_less_the_first's_eV": {"r²SCAN": -0.76, "HSE06": -1.01, "DD-PBE0": -1.06, "HISS": -1.31, "HSE06, relaxed": -0.98}, "notes": ["At charge +1, in r²SCAN, the highest filled level lies over the conduction edge or within 0.6 eV of it, so in a larger cell the band may take its electrons."], "note_on_the_runs": "A run of rough relaxations has up to four, with the time of all and the steps of the longest.", "run_times": ["rough r²SCAN relaxations of a search, in our DFT code, 26 runs (164 to 165 atoms): 55 to 1,965 s each on 4 vCPUs (AMD EPYC, Intel Xeon).", "relaxations with a learned potential, and not DFT, 2 runs (164 atoms): 5 to 7 s each on one shared H100.", "r²SCAN relaxation and single point, in our DFT code, 5 runs (164 to 165 atoms): 181 to 606 s each on 8 vCPUs (AMD EPYC, Intel Xeon).", "single points in HSE06, DD-PBE0, HISS, with the search for lower states, in our DFT code, 5 runs (164 to 165 atoms): 570 to 8,098 s each on 16 vCPUs (AMD EPYC, Intel Xeon).", "HSE06 relaxation and single point, in our DFT code, 5 runs (164 to 165 atoms): 358 to 1,892 s each on 16 vCPUs (AMD EPYC, Intel Xeon).", "the molecule O₂ in each method, in our DFT code (2 atoms): 256 s on 8 vCPUs (AMD EPYC).", "r²SCAN force constants by finite differences, in our DFT code (165 atoms): 214 s on 8 vCPUs (AMD EPYC).", "single points in r²SCAN, HSE06, DD-PBE0, HISS, with the search for lower states, in our DFT code (165 atoms): 2,323 s on 32 vCPUs (AMD EPYC).", "single points in HSE06, with the search for lower states, in our DFT code (165 atoms): 35 s on one H100."]}